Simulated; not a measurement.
{"formula": "NaMnAsO4", "space_group": "Pnma", "property": "altermagnetism and spin splitting", "method": {"name": "r²SCAN+U (U = 1.7 eV on Mn)", "program": "dft", "known_error": "Its classing of a given order agreed with a second analysis for all 137 antiferromagnets in our tests, so it is as sure as the calculated order and structure."}, "notes": ["In the calculated order, spins are opposed in all of the Mn–Mn pairs at 4.16 Å and in none at 5.16 Å. The real crystal's pattern can be another.", "The remaining notes are on the crystal's structure and ground state.", "In our tests on oxides of divalent Mn or Ni, the gap in r²SCAN with a U was mostly too narrow, by up to 1.8 eV.", "r²SCAN+U can choose the wrong magnetic order, or give one to a crystal that really has none."], "structure": {"cell": {"a": 10.846, "b": 6.384, "c": 5.165}, "sites": [["Na", "4a", 0, 0, 0], ["Mn", "4c", 0.2189, 0.25, 0.4929], ["As", "4c", 0.3963, 0.25, 0.9417], ["O", "4c", 0.0429, 0.25, 0.6718], ["O", "4c", 0.3902, 0.25, 0.2662], ["O", "8d", 0.1763, 0.5439, 0.2963]], "relaxed_in": "r²SCAN+U (U = 1.7 eV on Mn)", "starting_structure": "a measured one from the Crystallography Open Database"}, "values": {"is_altermagnet": false, "largest_spin_moment_within_a_sphere_μB": 4.22, "best_other_order_less_best_altermagnet_meV_per_magnetic_atom": -2.3}, "ground_state": {"method": "r²SCAN+U", "program": "dft", "energy_above_hull_meV_per_atom": 0, "magnetic_order": "antiferromagnetic"}, "notes_on_the_results": {"notes": ["It isn't an altermagnet, since an inversion takes one spin's atoms to the other's, which makes the two spins' bands the same at every k-point. Of the orders that were searched, the best altermagnet lies 2.3 meV per Mn higher. That compares the best order of each sort on the structure and k-points of the search's rougher runs, and so leaves out what each gains by relaxing."]}}